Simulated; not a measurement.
{"formula": "Pb9(ClO4)2F16", "space_group": "R-3", "property": "infrared spectrum", "method": {"name": "r²SCAN+rVV10, from the harmonic vibrations at Γ and the Born charges, with the response to a field in r²SCAN", "program": "dft", "known_error": "In our tests of r²SCAN on 200 measured infrared and Raman lines of 41 crystals, half of the frequencies were within 1.6% and nine in ten within 7%, soft ones worst, but no intensity was compared with a measurement."}, "notes": ["By symmetry, the optical modes are 17Ag + 17Eg, seen in Raman spectra alone; and 17Au + 17Eu, seen in infrared spectra alone.", "Only a few kinds of bond are examined in naming a mode's motion, so it may also stretch others.", "The lines are at their harmonic, transverse frequencies. Stability away from Γ wasn't calculated. Intensities are areas, averaged over directions and for a mole of the formula as it's written. A relative one has the largest as 100, and is null where symmetry forbids the line. Brackets give the direction of the field that is absorbed. Only the main shares of the kinetic energy are given.", "The values leave out spin–orbit coupling.", "The remaining notes are on the crystal's structure and ground state.", "The gap of a halide in r²SCAN+rVV10 is typically 25 to 35% too narrow, by our tests.", "With spin–orbit coupling a gap in r²SCAN+rVV10 is usually too narrow, so it needn't be nearer the real one than the gap without."], "caution": "The crystal's structure or ground state is in some doubt; see the notes after the results.", "values": {"infrared_active_lines": 34, "strongest_line_cm-1": 1098, "its_intensity_km_per_mol": 2926, "total_intensity_km_per_mol": 13671, "highest_polar_longitudinal_frequency_cm-1": 1140, "lines": [{"frequency_cm-1": 37, "symmetry": "Eg", "relative_intensity": null, "raman_active": true, "kinetic_energy": "Pb 92%"}, {"frequency_cm-1": 45, "symmetry": "Eu (⊥ c)", "relative_intensity": 8, "raman_active": false, "kinetic_energy": "Pb 85%"}, {"frequency_cm-1": 48, "symmetry": "Ag", "relative_intensity": null, "raman_active": true, "kinetic_energy": "Pb 99%"}, {"frequency_cm-1": 52, "symmetry": "Eu (⊥ c)", "relative_intensity": 9, "raman_active": false, "kinetic_energy": "Pb 73%"}, {"frequency_cm-1": 55, "symmetry": "Au (∥ c)", "relative_intensity": 0, "raman_active": false, "kinetic_energy": "Pb 98%"}, {"frequency_cm-1": 58, "symmetry": "Eg", "relative_intensity": null, "raman_active": true, "kinetic_energy": "Pb 79%, F 19%"}, {"frequency_cm-1": 62, "symmetry": "Eg", "relative_intensity": null, "raman_active": true, "kinetic_energy": "Pb 78%, F 19%"}, {"frequency_cm-1": 65, "symmetry": "Eu (⊥ c)", "relative_intensity": 3, "raman_active": false, "kinetic_energy": "Pb 66%, O 18%"}, {"frequency_cm-1": 70, "symmetry": "Eu (⊥ c)", "relative_intensity": 0, "raman_active": false, "kinetic_energy": "Pb 39%, O 25%, F 21%"}, {"frequency_cm-1": 74, "symmetry": "Ag", "relative_intensity": null, "raman_active": true, "kinetic_energy": "Pb 63%, F 22%"}, {"frequency_cm-1": 79, "symmetry": "Au (∥ c)", "relative_intensity": 10, "raman_active": false, "kinetic_energy": "Pb 43%, O 35%"}, {"frequency_cm-1": 82, "symmetry": "Eg", "relative_intensity": null, "raman_active": true, "kinetic_energy": "O 48%, Cl 24%, Pb 23%", "motion": "shifts ClO₄ groups"}, {"frequency_cm-1": 84, "symmetry": "Ag", "relative_intensity": null, "raman_active": true, "kinetic_energy": "Pb 87%"}, {"frequency_cm-1": 89, "symmetry": "Au (∥ c)", "relative_intensity": 5, "raman_active": false, "kinetic_energy": "Pb 76%, O 15%"}, {"frequency_cm-1": 93, "symmetry": "Eu (⊥ c)", "relative_intensity": 6, "raman_active": false, "kinetic_energy": "Pb 60%, F 25%"}, {"frequency_cm-1": 97, "symmetry": "Eg", "relative_intensity": null, "raman_active": true, "kinetic_energy": "Pb 59%, O 18%, F 16%"}, {"frequency_cm-1": 103, "symmetry": "Ag", "relative_intensity": null, "raman_active": true, "kinetic_energy": "O 57%, Cl 21%, Pb 20%", "motion": "shifts ClO₄ groups"}, {"frequency_cm-1": 109, "symmetry": "Au (∥ c)", "relative_intensity": 0, "raman_active": false, "kinetic_energy": "O 80%, Pb 16%", "motion": "turns ClO₄ groups"}, {"frequency_cm-1": 109, "symmetry": "Ag", "relative_intensity": null, "raman_active": true, "kinetic_energy": "Pb 94%"}, {"frequency_cm-1": 114, "symmetry": "Eu (⊥ c)", "relative_intensity": 15, "raman_active": false, "kinetic_energy": "O 65%, Pb 24%", "motion": "turns ClO₄ groups"}, {"frequency_cm-1": 116, "symmetry": "Eu (⊥ c)", "relative_intensity": 56, "raman_active": false, "kinetic_energy": "F 59%, Pb 21%, O 19%"}, {"frequency_cm-1": 119, "symmetry": "Au (∥ c)", "relative_intensity": 0, "raman_active": false, "kinetic_energy": "Pb 73%, F 22%"}, {"frequency_cm-1": 120, "symmetry": "Eg", "relative_intensity": null, "raman_active": true, "kinetic_energy": "O 79%", "motion": "turns ClO₄ groups"}, {"frequency_cm-1": 122, "symmetry": "Au (∥ c)", "relative_intensity": 3, "raman_active": false, "kinetic_energy": "Pb 64%, O 22%"}, {"frequency_cm-1": 126, "symmetry": "Eg", "relative_intensity": null, "raman_active": true, "kinetic_energy": "F 71%, Pb 18%"}, {"frequency_cm-1": 132, "symmetry": "Ag", "relative_intensity": null, "raman_active": true, "kinetic_energy": "F 72%", "motion": "stretches Pb–F"}, {"frequency_cm-1": 135, "symmetry": "Eu (⊥ c)", "relative_intensity": 37, "raman_active": false, "kinetic_energy": "F 79%, Pb 19%", "motion": "stretches Pb–F"}, {"frequency_cm-1": 140, "symmetry": "Eg", "relative_intensity": null, "raman_active": true, "kinetic_energy": "F 70%, Pb 29%"}, {"frequency_cm-1": 144, "symmetry": "Ag", "relative_intensity": null, "raman_active": true, "kinetic_energy": "O 79%", "motion": "turns ClO₄ groups"}, {"frequency_cm-1": 150, "symmetry": "Eu (⊥ c)", "relative_intensity": 11, "raman_active": false, "kinetic_energy": "F 77%, Pb 23%", "motion": "stretches Pb–F"}, {"frequency_cm-1": 157, "symmetry": "Au (∥ c)", "relative_intensity": 2, "raman_active": false, "kinetic_energy": "F 69%, Pb 31%", "motion": "stretches Pb–F"}, {"frequency_cm-1": 171, "symmetry": "Au (∥ c)", "relative_intensity": 0, "raman_active": false, "kinetic_energy": "F 96%", "motion": "stretches Pb–F"}, {"frequency_cm-1": 174, "symmetry": "Eg", "relative_intensity": null, "raman_active": true, "kinetic_energy": "F 94%", "motion": "stretches Pb–F"}, {"frequency_cm-1": 179, "symmetry": "Au (∥ c)", "relative_intensity": 0, "raman_active": false, "kinetic_energy": "F 94%"}, {"frequency_cm-1": 179, "symmetry": "Eu (⊥ c)", "relative_intensity": 17, "raman_active": false, "kinetic_energy": "F 97%", "motion": "stretches Pb–F"}, {"frequency_cm-1": 184, "symmetry": "Ag", "relative_intensity": null, "raman_active": true, "kinetic_energy": "F 95%"}, {"frequency_cm-1": 191, "symmetry": "Ag", "relative_intensity": null, "raman_active": true, "kinetic_energy": "F 93%", "motion": "stretches Pb–F"}, {"frequency_cm-1": 193, "symmetry": "Au (∥ c)", "relative_intensity": 1, "raman_active": false, "kinetic_energy": "F 96%", "motion": "stretches Pb–F"}, {"frequency_cm-1": 200, "symmetry": "Eg", "relative_intensity": null, "raman_active": true, "kinetic_energy": "F 97%", "motion": "stretches Pb–F"}, {"frequency_cm-1": 213, "symmetry": "Eu (⊥ c)", "relative_intensity": 22, "raman_active": false, "kinetic_energy": "F 98%", "motion": "stretches Pb–F"}, {"frequency_cm-1": 217, "symmetry": "Ag", "relative_intensity": null, "raman_active": true, "kinetic_energy": "F 99%", "motion": "stretches Pb–F"}, {"frequency_cm-1": 245, "symmetry": "Eg", "relative_intensity": null, "raman_active": true, "kinetic_energy": "F 98%", "motion": "stretches Pb–F"}, {"frequency_cm-1": 247, "symmetry": "Au (∥ c)", "relative_intensity": 15, "raman_active": false, "kinetic_energy": "F 94%", "motion": "stretches Pb–F"}, {"frequency_cm-1": 250, "symmetry": "Eu (⊥ c)", "relative_intensity": 0, "raman_active": false, "kinetic_energy": "F 98%", "motion": "stretches Pb–F"}, {"frequency_cm-1": 255, "symmetry": "Eg", "relative_intensity": null, "raman_active": true, "kinetic_energy": "F 97%", "motion": "stretches Pb–F"}, {"frequency_cm-1": 269, "symmetry": "Eu (⊥ c)", "relative_intensity": 5, "raman_active": false, "kinetic_energy": "F 98%", "motion": "stretches Pb–F"}, {"frequency_cm-1": 275, "symmetry": "Ag", "relative_intensity": null, "raman_active": true, "kinetic_energy": "F 99%", "motion": "stretches Pb–F"}, {"frequency_cm-1": 277, "symmetry": "Au (∥ c)", "relative_intensity": 18, "raman_active": false, "kinetic_energy": "F 96%", "motion": "stretches Pb–F"}, {"frequency_cm-1": 277, "symmetry": "Eg", "relative_intensity": null, "raman_active": true, "kinetic_energy": "F 99%", "motion": "stretches Pb–F"}, {"frequency_cm-1": 279, "symmetry": "Ag", "relative_intensity": null, "raman_active": true, "kinetic_energy": "F 99%", "motion": "stretches Pb–F"}, {"frequency_cm-1": 295, "symmetry": "Au (∥ c)", "relative_intensity": 21, "raman_active": false, "kinetic_energy": "F 96%", "motion": "stretches Pb–F"}, {"frequency_cm-1": 328, "symmetry": "Au (∥ c)", "relative_intensity": 9, "raman_active": false, "kinetic_energy": "F 98%", "motion": "stretches Pb–F"}, {"frequency_cm-1": 336, "symmetry": "Ag", "relative_intensity": null, "raman_active": true, "kinetic_energy": "F 97%", "motion": "stretches Pb–F"}, {"frequency_cm-1": 360, "symmetry": "Eu (⊥ c)", "relative_intensity": 15, "raman_active": false, "kinetic_energy": "F 96%", "motion": "stretches Pb–F"}, {"frequency_cm-1": 362, "symmetry": "Eg", "relative_intensity": null, "raman_active": true, "kinetic_energy": "F 97%", "motion": "stretches Pb–F"}, {"frequency_cm-1": 364, "symmetry": "Ag", "relative_intensity": null, "raman_active": true, "kinetic_energy": "F 93%", "motion": "stretches Pb–F"}, {"frequency_cm-1": 456, "symmetry": "Eg", "relative_intensity": null, "raman_active": true, "kinetic_energy": "O 99%", "motion": "bends ClO₄ groups"}, {"frequency_cm-1": 456, "symmetry": "Eu (⊥ c)", "relative_intensity": 0, "raman_active": false, "kinetic_energy": "O 98%", "motion": "bends ClO₄ groups"}, {"frequency_cm-1": 611, "symmetry": "Eu (⊥ c)", "relative_intensity": 7, "raman_active": false, "kinetic_energy": "O 79%, Cl 21%", "motion": "bends ClO₄ groups"}, {"frequency_cm-1": 616, "symmetry": "Eg", "relative_intensity": null, "raman_active": true, "kinetic_energy": "O 81%, Cl 19%", "motion": "bends ClO₄ groups"}, {"frequency_cm-1": 616, "symmetry": "Ag", "relative_intensity": null, "raman_active": true, "kinetic_energy": "O 77%, Cl 23%", "motion": "bends ClO₄ groups"}, {"frequency_cm-1": 620, "symmetry": "Au (∥ c)", "relative_intensity": 3, "raman_active": false, "kinetic_energy": "O 80%, Cl 20%", "motion": "bends ClO₄ groups"}, {"frequency_cm-1": 937, "symmetry": "Au (∥ c)", "relative_intensity": 0, "raman_active": false, "kinetic_energy": "O 100%", "motion": "stretches Cl–O symmetrically"}, {"frequency_cm-1": 937, "symmetry": "Ag", "relative_intensity": null, "raman_active": true, "kinetic_energy": "O 100%", "motion": "stretches Cl–O symmetrically"}, {"frequency_cm-1": 1057, "symmetry": "Ag", "relative_intensity": null, "raman_active": true, "kinetic_energy": "O 56%, Cl 44%", "motion": "stretches Cl–O antisymmetrically"}, {"frequency_cm-1": 1098, "symmetry": "Eu (⊥ c)", "relative_intensity": 64, "raman_active": false, "kinetic_energy": "O 57%, Cl 43%", "motion": "stretches Cl–O antisymmetrically"}, {"frequency_cm-1": 1098, "symmetry": "Au (∥ c)", "relative_intensity": 100, "raman_active": false, "kinetic_energy": "O 55%, Cl 45%", "motion": "stretches Cl–O antisymmetrically"}, {"frequency_cm-1": 1108, "symmetry": "Eg", "relative_intensity": null, "raman_active": true, "kinetic_energy": "O 56%, Cl 44%", "motion": "stretches Cl–O antisymmetrically"}]}, "structure": {"cell": {"a": 7.328, "c": 36.784}, "sites": [["Pb", "3a", 0, 0, 0], ["Pb", "6c", 0, 0, 0.3419], ["Pb", "18f", 0.0088, 0.36, 0.4181], ["Cl", "6c", 0, 0, 0.1584], ["O", "6c", 0, 0, 0.198], ["O", "18f", 0.0359, 0.8337, 0.1454], ["F", "6c", 0, 0, 0.068], ["F", "6c", 0, 0, 0.2732], ["F", "18f", 0.0058, 0.2374, 0.5986], ["F", "18f", 0.0068, 0.3563, 0.3549]], "relaxed_in": "r²SCAN+rVV10", "starting_structure": "a measured one from the Crystallography Open Database"}, "ground_state": {"method": "r²SCAN+rVV10", "program": "dft", "energy_above_hull_meV_per_atom": 43, "magnetic_order": "none"}, "notes_on_the_results": {"notes": ["The Born charges, as means over directions and each element's atoms, are 3.18 for Pb, 3.59 for Cl, −1.34 for O and −1.57 for F. A line's dipole needn't follow from the mean Born charges, since their principal values run from 2.50 to 3.68 for Pb, from 2.87 to 5.04 for Cl, from −3.25 to −0.80 for O and from −2.56 to −0.80 for F.", "The remaining notes are on the crystal's structure and ground state.", "The ground state's band edges weren't searched for again with spin–orbit coupling, so its gap with that may be too wide."]}, "run_times": {"this_property": ["r²SCAN+rVV10 finite-difference Γ-point phonons with their ground state (35 atoms, 25 k-points): 5.6 min on 16 vCPUs (AMD EPYC).", "r²SCAN DFPT permittivity and Born charges with their ground state (35 atoms, 25 k-points, further k-points of its own for the field's response): 5 s on one H100 GPU.", "Together these used 90 vCPU-minutes and 5 s of an H100."]}}